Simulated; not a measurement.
{"formula": "Cu2PO4", "space_group": "P-1", "property": "infrared spectrum", "method": {"name": "PBEsol+U (U = 7 eV on Cu), from the harmonic vibrations at Γ and the Born charges", "program": "dft", "known_error": "In our tests of r²SCAN on 200 measured infrared and Raman lines of 41 crystals, half of the frequencies were within 1.6% and nine in ten within 7%, soft ones worst, but no intensity was compared with a measurement; none of those tests was on a magnet or was in PBEsol+U."}, "notes": ["By symmetry, the optical modes are 42Ag, seen in Raman spectra alone; and 39Au, seen in infrared spectra alone.", "Only a few kinds of bond are examined in naming a mode's motion, so it may also stretch others.", "The lines are at their harmonic, transverse frequencies. Stability away from Γ wasn't calculated. Intensities are areas, averaged over directions and for a mole of the formula as it's written. A relative one has the largest as 100, and is null where symmetry forbids the line. Only the main shares of the kinetic energy are given.", "HSE06, or a U, can also open a gap in a crystal that is really a metal, and an insulator's response then doesn't apply to it.", "The remaining notes are on the crystal's structure and ground state.", "r²SCAN binds monovalent Cu in oxides too weakly against divalent Cu and the metal, by about 0.1 eV for each Cu atom in our test against measurement. So it makes Cu₂O unstable against CuO and Cu, though the real one is stable.", "Without a U, r²SCAN can turn an insulating oxide or halide with moments into a metal.", "r²SCAN can give a metal moments that are too large, or that the real one lacks, and can choose the wrong order."], "caution": "Some of these results are doubtful; see the notes after them.", "structure": {"cell": {"a": 5.999, "b": 6.2, "c": 9.27, "alpha": 74.13, "beta": 84.31, "gamma": 79.59}, "sites": [["Cu", "2i", 0.026, 0.1162, 0.2286], ["Cu", "2i", 0.192, 0.3272, 0.4709], ["Cu", "2i", 0.4356, 0.1856, 0.8485], ["Cu", "2i", 0.4515, 0.6164, 0.8666], ["P", "2i", 0.1209, 0.6989, 0.1164], ["P", "2i", 0.2901, 0.805, 0.5019], ["O", "2i", 0.1245, 0.2561, 0.8305], ["O", "2i", 0.1337, 0.6453, 0.4783], ["O", "2i", 0.151, 0.7132, 0.9452], ["O", "2i", 0.1947, 0.0495, 0.4091], ["O", "2i", 0.2416, 0.4608, 0.1996], ["O", "2i", 0.245, 0.885, 0.1451], ["O", "2i", 0.2783, 0.8024, 0.6685], ["O", "2i", 0.4731, 0.2619, 0.5614]], "relaxed_in": "r²SCAN", "starting_structure": "a calculated one from the Materials Project"}, "values": {"infrared_active_lines": 39, "strongest_line_cm-1": 956, "its_intensity_km_per_mol": 798, "total_intensity_km_per_mol": 4337, "highest_polar_longitudinal_frequency_cm-1": 1170, "lines": [{"frequency_cm-1": 33, "symmetry": "Ag", "relative_intensity": null, "raman_active": true, "kinetic_energy": "Cu 98%"}, {"frequency_cm-1": 36, "symmetry": "Au", "relative_intensity": 2, "raman_active": false, "kinetic_energy": "Cu 89%"}, {"frequency_cm-1": 55, "symmetry": "Ag", "relative_intensity": null, "raman_active": true, "kinetic_energy": "Cu 81%"}, {"frequency_cm-1": 61, "symmetry": "Au", "relative_intensity": 0, "raman_active": false, "kinetic_energy": "Cu 74%, O 17%"}, {"frequency_cm-1": 66, "symmetry": "Ag", "relative_intensity": null, "raman_active": true, "kinetic_energy": "Cu 62%, O 30%"}, {"frequency_cm-1": 69, "symmetry": "Ag", "relative_intensity": null, "raman_active": true, "kinetic_energy": "Cu 94%"}, {"frequency_cm-1": 70, "symmetry": "Au", "relative_intensity": 1, "raman_active": false, "kinetic_energy": "Cu 85%"}, {"frequency_cm-1": 80, "symmetry": "Ag", "relative_intensity": null, "raman_active": true, "kinetic_energy": "Cu 94%"}, {"frequency_cm-1": 82, "symmetry": "Au", "relative_intensity": 0, "raman_active": false, "kinetic_energy": "Cu 75%, O 18%"}, {"frequency_cm-1": 88, "symmetry": "Au", "relative_intensity": 1, "raman_active": false, "kinetic_energy": "Cu 82%"}, {"frequency_cm-1": 92, "symmetry": "Ag", "relative_intensity": null, "raman_active": true, "kinetic_energy": "Cu 79%, O 17%"}, {"frequency_cm-1": 96, "symmetry": "Au", "relative_intensity": 0, "raman_active": false, "kinetic_energy": "Cu 90%"}, {"frequency_cm-1": 102, "symmetry": "Au", "relative_intensity": 2, "raman_active": false, "kinetic_energy": "Cu 46%, O 45%"}, {"frequency_cm-1": 113, "symmetry": "Ag", "relative_intensity": null, "raman_active": true, "kinetic_energy": "Cu 86%"}, {"frequency_cm-1": 120, "symmetry": "Au", "relative_intensity": 7, "raman_active": false, "kinetic_energy": "Cu 65%, O 28%"}, {"frequency_cm-1": 120, "symmetry": "Ag", "relative_intensity": null, "raman_active": true, "kinetic_energy": "O 44%, Cu 43%"}, {"frequency_cm-1": 139, "symmetry": "Ag", "relative_intensity": null, "raman_active": true, "kinetic_energy": "O 58%, Cu 33%"}, {"frequency_cm-1": 150, "symmetry": "Ag", "relative_intensity": null, "raman_active": true, "kinetic_energy": "Cu 49%, O 43%"}, {"frequency_cm-1": 151, "symmetry": "Au", "relative_intensity": 4, "raman_active": false, "kinetic_energy": "O 53%, Cu 40%"}, {"frequency_cm-1": 158, "symmetry": "Ag", "relative_intensity": null, "raman_active": true, "kinetic_energy": "Cu 50%, O 47%"}, {"frequency_cm-1": 165, "symmetry": "Ag", "relative_intensity": null, "raman_active": true, "kinetic_energy": "O 61%, Cu 32%"}, {"frequency_cm-1": 169, "symmetry": "Au", "relative_intensity": 2, "raman_active": false, "kinetic_energy": "O 79%, Cu 17%", "motion": "turns PO₄ groups"}, {"frequency_cm-1": 176, "symmetry": "Ag", "relative_intensity": null, "raman_active": true, "kinetic_energy": "Cu 60%, O 28%"}, {"frequency_cm-1": 176, "symmetry": "Au", "relative_intensity": 2, "raman_active": false, "kinetic_energy": "O 66%, Cu 31%", "motion": "turns PO₄ groups"}, {"frequency_cm-1": 189, "symmetry": "Ag", "relative_intensity": null, "raman_active": true, "kinetic_energy": "O 51%, Cu 32%, P 17%"}, {"frequency_cm-1": 193, "symmetry": "Ag", "relative_intensity": null, "raman_active": true, "kinetic_energy": "O 58%, Cu 29%"}, {"frequency_cm-1": 198, "symmetry": "Au", "relative_intensity": 0, "raman_active": false, "kinetic_energy": "O 82%, Cu 17%", "motion": "turns PO₄ groups"}, {"frequency_cm-1": 215, "symmetry": "Ag", "relative_intensity": null, "raman_active": true, "kinetic_energy": "O 76%"}, {"frequency_cm-1": 215, "symmetry": "Au", "relative_intensity": 1, "raman_active": false, "kinetic_energy": "O 75%, Cu 23%", "motion": "turns PO₄ groups"}, {"frequency_cm-1": 221, "symmetry": "Ag", "relative_intensity": null, "raman_active": true, "kinetic_energy": "O 74%, Cu 17%"}, {"frequency_cm-1": 224, "symmetry": "Au", "relative_intensity": 4, "raman_active": false, "kinetic_energy": "O 72%, P 15%"}, {"frequency_cm-1": 239, "symmetry": "Ag", "relative_intensity": null, "raman_active": true, "kinetic_energy": "O 55%, Cu 39%"}, {"frequency_cm-1": 257, "symmetry": "Au", "relative_intensity": 6, "raman_active": false, "kinetic_energy": "O 57%, Cu 35%"}, {"frequency_cm-1": 268, "symmetry": "Ag", "relative_intensity": null, "raman_active": true, "kinetic_energy": "O 58%, Cu 32%"}, {"frequency_cm-1": 274, "symmetry": "Au", "relative_intensity": 4, "raman_active": false, "kinetic_energy": "O 62%, Cu 35%"}, {"frequency_cm-1": 278, "symmetry": "Au", "relative_intensity": 10, "raman_active": false, "kinetic_energy": "O 45%, Cu 40%, P 16%"}, {"frequency_cm-1": 284, "symmetry": "Ag", "relative_intensity": null, "raman_active": true, "kinetic_energy": "O 67%, Cu 20%"}, {"frequency_cm-1": 303, "symmetry": "Ag", "relative_intensity": null, "raman_active": true, "kinetic_energy": "O 51%, Cu 38%"}, {"frequency_cm-1": 313, "symmetry": "Au", "relative_intensity": 5, "raman_active": false, "kinetic_energy": "O 60%, Cu 29%"}, {"frequency_cm-1": 319, "symmetry": "Au", "relative_intensity": 14, "raman_active": false, "kinetic_energy": "O 60%, Cu 33%"}, {"frequency_cm-1": 332, "symmetry": "Ag", "relative_intensity": null, "raman_active": true, "kinetic_energy": "O 76%, Cu 18%"}, {"frequency_cm-1": 372, "symmetry": "Au", "relative_intensity": 4, "raman_active": false, "kinetic_energy": "O 78%, Cu 15%", "motion": "bends PO₄ groups"}, {"frequency_cm-1": 379, "symmetry": "Ag", "relative_intensity": null, "raman_active": true, "kinetic_energy": "O 77%", "motion": "bends PO₄ groups"}, {"frequency_cm-1": 386, "symmetry": "Ag", "relative_intensity": null, "raman_active": true, "kinetic_energy": "O 58%, Cu 23%, P 18%", "motion": "stretches Cu–O"}, {"frequency_cm-1": 386, "symmetry": "Au", "relative_intensity": 5, "raman_active": false, "kinetic_energy": "O 69%, P 17%", "motion": "bends PO₄ groups"}, {"frequency_cm-1": 414, "symmetry": "Au", "relative_intensity": 4, "raman_active": false, "kinetic_energy": "O 70%, Cu 21%", "motion": "stretches Cu–O"}, {"frequency_cm-1": 421, "symmetry": "Ag", "relative_intensity": null, "raman_active": true, "kinetic_energy": "O 73%, Cu 19%", "motion": "stretches Cu–O"}, {"frequency_cm-1": 425, "symmetry": "Au", "relative_intensity": 3, "raman_active": false, "kinetic_energy": "O 54%, Cu 28%, P 18%", "motion": "stretches Cu–O"}, {"frequency_cm-1": 427, "symmetry": "Ag", "relative_intensity": null, "raman_active": true, "kinetic_energy": "O 75%, Cu 16%", "motion": "stretches Cu–O"}, {"frequency_cm-1": 478, "symmetry": "Ag", "relative_intensity": null, "raman_active": true, "kinetic_energy": "O 92%", "motion": "bends PO₄ groups"}, {"frequency_cm-1": 489, "symmetry": "Au", "relative_intensity": 3, "raman_active": false, "kinetic_energy": "O 68%, P 26%", "motion": "bends PO₄ groups"}, {"frequency_cm-1": 497, "symmetry": "Au", "relative_intensity": 5, "raman_active": false, "kinetic_energy": "O 67%, P 28%", "motion": "bends PO₄ groups"}, {"frequency_cm-1": 508, "symmetry": "Ag", "relative_intensity": null, "raman_active": true, "kinetic_energy": "O 67%, P 30%", "motion": "bends PO₄ groups"}, {"frequency_cm-1": 513, "symmetry": "Au", "relative_intensity": 8, "raman_active": false, "kinetic_energy": "O 82%, P 17%", "motion": "bends PO₄ groups"}, {"frequency_cm-1": 517, "symmetry": "Ag", "relative_intensity": null, "raman_active": true, "kinetic_energy": "O 79%", "motion": "bends PO₄ groups"}, {"frequency_cm-1": 536, "symmetry": "Ag", "relative_intensity": null, "raman_active": true, "kinetic_energy": "O 70%, P 21%", "motion": "bends PO₄ groups"}, {"frequency_cm-1": 546, "symmetry": "Au", "relative_intensity": 6, "raman_active": false, "kinetic_energy": "O 78%", "motion": "bends PO₄ groups"}, {"frequency_cm-1": 553, "symmetry": "Au", "relative_intensity": 6, "raman_active": false, "kinetic_energy": "O 81%, P 15%", "motion": "bends PO₄ groups"}, {"frequency_cm-1": 561, "symmetry": "Ag", "relative_intensity": null, "raman_active": true, "kinetic_energy": "O 71%, P 21%", "motion": "bends PO₄ groups"}, {"frequency_cm-1": 583, "symmetry": "Au", "relative_intensity": 18, "raman_active": false, "kinetic_energy": "O 79%, P 18%", "motion": "bends PO₄ groups"}, {"frequency_cm-1": 587, "symmetry": "Ag", "relative_intensity": null, "raman_active": true, "kinetic_energy": "O 82%, P 16%", "motion": "bends PO₄ groups"}, {"frequency_cm-1": 593, "symmetry": "Au", "relative_intensity": 12, "raman_active": false, "kinetic_energy": "O 82%, P 17%", "motion": "bends PO₄ groups"}, {"frequency_cm-1": 611, "symmetry": "Ag", "relative_intensity": null, "raman_active": true, "kinetic_energy": "O 79%, P 19%", "motion": "bends PO₄ groups"}, {"frequency_cm-1": 621, "symmetry": "Au", "relative_intensity": 18, "raman_active": false, "kinetic_energy": "O 83%", "motion": "bends PO₄ groups"}, {"frequency_cm-1": 624, "symmetry": "Ag", "relative_intensity": null, "raman_active": true, "kinetic_energy": "O 83%, P 16%", "motion": "bends PO₄ groups"}, {"frequency_cm-1": 879, "symmetry": "Au", "relative_intensity": 19, "raman_active": false, "kinetic_energy": "O 79%, P 21%", "motion": "stretches P–O"}, {"frequency_cm-1": 883, "symmetry": "Ag", "relative_intensity": null, "raman_active": true, "kinetic_energy": "O 78%, P 22%", "motion": "stretches P–O"}, {"frequency_cm-1": 912, "symmetry": "Ag", "relative_intensity": null, "raman_active": true, "kinetic_energy": "O 75%, P 25%", "motion": "stretches P–O"}, {"frequency_cm-1": 915, "symmetry": "Au", "relative_intensity": 96, "raman_active": false, "kinetic_energy": "O 69%, P 31%", "motion": "stretches P–O antisymmetrically"}, {"frequency_cm-1": 934, "symmetry": "Au", "relative_intensity": 22, "raman_active": false, "kinetic_energy": "O 86%", "motion": "stretches P–O"}, {"frequency_cm-1": 940, "symmetry": "Ag", "relative_intensity": null, "raman_active": true, "kinetic_energy": "O 76%, P 24%", "motion": "stretches P–O"}, {"frequency_cm-1": 944, "symmetry": "Au", "relative_intensity": 23, "raman_active": false, "kinetic_energy": "O 79%, P 21%", "motion": "stretches P–O"}, {"frequency_cm-1": 956, "symmetry": "Au", "relative_intensity": 100, "raman_active": false, "kinetic_energy": "O 61%, P 39%", "motion": "stretches P–O antisymmetrically"}, {"frequency_cm-1": 956, "symmetry": "Ag", "relative_intensity": null, "raman_active": true, "kinetic_energy": "O 62%, P 38%", "motion": "stretches P–O antisymmetrically"}, {"frequency_cm-1": 972, "symmetry": "Ag", "relative_intensity": null, "raman_active": true, "kinetic_energy": "O 86%", "motion": "stretches P–O"}, {"frequency_cm-1": 1031, "symmetry": "Ag", "relative_intensity": null, "raman_active": true, "kinetic_energy": "O 62%, P 38%", "motion": "stretches P–O antisymmetrically"}, {"frequency_cm-1": 1046, "symmetry": "Au", "relative_intensity": 6, "raman_active": false, "kinetic_energy": "O 65%, P 35%", "motion": "stretches P–O antisymmetrically"}, {"frequency_cm-1": 1082, "symmetry": "Ag", "relative_intensity": null, "raman_active": true, "kinetic_energy": "O 60%, P 40%", "motion": "stretches P–O antisymmetrically"}, {"frequency_cm-1": 1083, "symmetry": "Au", "relative_intensity": 97, "raman_active": false, "kinetic_energy": "O 61%, P 39%", "motion": "stretches P–O antisymmetrically"}, {"frequency_cm-1": 1123, "symmetry": "Ag", "relative_intensity": null, "raman_active": true, "kinetic_energy": "O 66%, P 34%", "motion": "stretches P–O antisymmetrically"}, {"frequency_cm-1": 1138, "symmetry": "Au", "relative_intensity": 22, "raman_active": false, "kinetic_energy": "O 64%, P 36%", "motion": "stretches P–O antisymmetrically"}]}, "ground_state": {"method": "r²SCAN", "program": "dft", "energy_above_hull_meV_per_atom": 24, "magnetic_order": "ferrimagnetic", "kind_of_order_is_decided_in_this_method": false}, "notes_on_the_results": {"notes": ["In r²SCAN the gap is under 0.3 eV, so the crystal was relaxed again in PBEsol+U, with a U of 7 eV on Cu. These results are for that crystal, and the structure that is given is the one from which it began. The new cell is 0.1% larger, and its gap on the k-mesh is 0.79 eV.", "The second strongest line, at 1083 cm⁻¹, is 97% as strong as the strongest, so a small error could make them change places.", "The Born charges, as means over directions and each element's atoms, are 1.69 for Cu, 3.71 for P and −1.77 for O. A line's dipole needn't follow from the mean Born charges, since their principal values run from 0.62 to 2.62 for Cu and from −2.99 to −0.92 for O.", "The crystal has no gap in r²SCAN, and a separate run found one of 1.06 eV in HSE06.", "The remaining notes are on the crystal's structure and ground state.", "The ground state's Fermi level lies about 0.8 eV below a gap of about 0.9 eV, with 4 holes between them for every 28 atoms."]}, "run_times": {"this_property": ["PBEsol+U single point, 4 runs (28 atoms, spin-polarised): from 8 s (32 k-points) to 27 s (144 k-points) on 16 vCPUs, summing to 76 s.", "PBEsol+U search for the lowest filling of the orbitals (28 atoms, 12 k-points, spin-polarised, light settings): 57 s on 4 vCPUs (Intel Xeon).", "PBEsol+U relaxation (28 atoms, 75 k-points, spin-polarised, 9 steps): 37 s on 16 vCPUs (AMD EPYC).", "PBEsol+U single point with band energies, 2 runs (28 atoms, 120 k-points, spin-polarised): 20 s (bands at 29 k-points) and 52 s (bands at 260 k-points) on 16 vCPUs (AMD EPYC).", "PBEsol+U DFPT Γ-point phonons, permittivity and Born charges with their ground state (28 atoms, 120 k-points, further k-points of its own for the field's response, spin-polarised): 12 min on 16 vCPUs (AMD EPYC).", "Together these used 4.0 vCPU-hours."]}}